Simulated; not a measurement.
{"formula": "Cu2CdSiTe2Se2", "space_group": "Fmm2", "property": "point defect", "of": {"defect": "F on Se's site"}, "method": {"name": "r²SCAN+rVV10 supercell at one k-point, searched from several starting structures in PBEsol, corrected for its size, and set against HSE06's band edges", "program": "VASP 6.6.1, with our DFT code for the band edges and the permittivity, and pydefect 0.10.1 for the correction"}, "notes": ["Charges from +1 to −1 were calculated, in a supercell of 48 atoms whose images lie 11.0 Å apart. There, at one mean-value k-point, away from Γ, VASP relaxed eleven defect structures with PBEsol, and then, with r²SCAN+rVV10, the best at each charge that the defect held. A relaxation stops, often at its first step in the second functional, once it is predicted to gain under 4 meV more in the first or 8 meV in the second, and that gain is counted. One that runs out of steps may have up to 50 meV left. The size correction (after Kumagai and Oba) uses a static permittivity of 11.5 to 12.5 by axis.", "F₂ is taken as no richer than at 1000 K and 1 bar, and all else is at 0 K.", "Only the nearest neighbours are listed, so longer bonds may be left out.", "The remaining notes are on the crystal's structure and ground state.", "r²SCAN+rVV10 puts Cu's and Ag's filled d levels too high, so such a compound's gap is typically 0.6 to 1.1 eV too narrow, and can close."], "caution": "Some of these results are doubtful; see the notes after them.", "structure": {"cell": {"a": 8.347, "b": 8.419, "c": 11.27}, "sites": [["Cu", "8b", 0.25, 0.25, 0], ["Cd", "4a", 0, 0, 0.2271], ["Si", "4a", 0, 0, 0.7296], ["Te", "8c", 0, 0.2308, 0.8715], ["Se", "8d", 0.2215, 0, 0.6047]], "relaxed_in": "r²SCAN+rVV10", "starting_structure": "a calculated one from the Open Quantum Materials Database"}, "values": {"host_band_gap_eV": 1.18, "stable_charges": [1, 0], "transition_levels": [{"charges": "+1/0", "above_valence_band_eV": 1.17, "below_conduction_band_eV": 0.01, "kind": "shallow donor"}], "formation_energy_with_fermi_level_at_valence_band_top_eV": {"+1": 1.16, "0": 2.33, "-1": 3.52}, "formation_energy_with_fermi_level_in_mid_gap_eV": 1.75, "growth_for_these_energies": {"favours_the_defect": "most", "chemical_potentials_from_elements_at_0_K_eV": {"F": -4.17, "Se": -0.6}, "in_equilibrium_with": ["the phases into which the crystal would decompose, in its place", "solid CdTe from the Materials Project", "solid Cu₄Si from our own calculations", "solid Cu₇Te₄ from OQMD", "solid SiSe₂ (structure by analogy)", "solid Cd₄SiSe₆ from the Materials Project", "solid SiF₄ from the Materials Project"]}}, "ground_state": {"method": "r²SCAN+rVV10", "program": "our DFT code", "energy_above_hull_meV_per_atom": 32, "magnetic_order": "none"}, "notes_on_the_results": {"notes": ["Aligned by the mean electrostatic potential, HSE06's valence-band top lies 0.47 eV below r²SCAN+rVV10's, and its conduction-band bottom 0.14 eV above r²SCAN+rVV10's, whose gap is 0.58 eV with the supercell's settings. These values leave out spin–orbit coupling, which narrows the ground state's gap by 0.09 eV. Unless it is said below, a deep level stays put while those edges move, so its depth changes by that edge's shift.", "The level (+1/0) is shallow: no deeper state of its electron was found by a search that began in PBEsol, and a hydrogen-like model with a calculated band mass of 0.14 free-electron masses binds it by roughly 0.013 eV. No negative state was found to be stable in the gap (though −1 misses by only 0.01 eV).", "At a charge of +1, it has 1 Si at 1.62 Å, where Se had 1 Si at 2.32 Å, 2 Cu at 2.42 Å and 1 Cd at 2.70 Å (of which 2 Cu are now 3.53 to 3.58 Å away and 1 Cd is now 3.70 Å away), and lies 0.8 Å off the site, and 2 Cu atoms have moved 0.7 Å away from the defect's site.", "At a charge of −1 it or the atoms near it can rearrange, but the best such structure that was found misses being stable by 0.01 eV where it comes nearest: it has 1 Si at 1.68 Å, where Se had 1 Si at 2.32 Å, 2 Cu at 2.42 Å and 1 Cd at 2.70 Å (of which 2 Cu are now 3.06 to 3.29 Å away and 1 Cd is now 3.03 Å away), and lies 1.2 Å off the site, and one Cd atom has moved 1.2 Å towards the defect's site.", "These energies put the crystal 32 meV per atom above its competing phases of other formulas, so it is taken as level with them, which narrows the chemical potentials' range or fixes them."], "on_the_method": {"known_error": "Twenty donors' levels were 0.15 eV from measured ones on average, but the seven deeper than 0.1 eV were 0.4 off and the worst 1.4; formation energies were 0.5 eV off for Schottky and Frenkel pairs, nearly all in halides, and a like calculation of neutral oxygen vacancies was 0.8 eV off."}}, "run_times": {"this_property": ["Our DFT code, r²SCAN single point, 2 runs (8 atoms): 12 s (4×4×4 k-mesh) and 23 s (200 k-points) on 4 vCPUs (AMD EPYC).", "Our DFT code, r²SCAN single point with band energies, 4 runs (8 atoms): from 16 s (5×5×5 k-mesh, bands at 4 k-points) to 46 s (128 k-points, bands at 110 k-points) on 4 vCPUs (AMD EPYC), summing to 99 s.", "Our DFT code, HSE06 single point with band energies (8 atoms, 75 k-points, bands at 1 k-point): 63 s on 16 vCPUs (AMD EPYC).", "Our DFT code, r²SCAN DFPT Γ-point phonons, permittivity and Born charges with their ground state (8 atoms, 200 k-points, further k-points of its own for the field's response): 97 s on 16 vCPUs (AMD EPYC).", "pydefect, finite-size charge corrections, 10 runs: 1 to 3 s each on 4 vCPUs (AMD EPYC), summing to 20 s.", "Its runs, timed or not, include those on the perfect crystal, and any on an element, but not those behind its hull of competing phases."]}}